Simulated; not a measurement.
{"step": "SiF3CH3* → SiF2CH3* + F*", "face": "NiSi₂(111)", "about": "Part of a network of reactions for the thermal atomic layer deposition of NiSi2 on itself. The slab was cut from the crystal at rev-vdW-DF2's lattice (a = 5.437 Å), and is 10.9 Å thick, with its lowest 50% of atoms held and Si outermost. In rev-vdW-DF2 it had the lowest surface energy of 18 endings of 9 low-index faces that aren't polar, each in its smallest cell, at chemical potentials midway between those of the film's equilibria with its two neighbouring solids. In rev-vdW-DF2's tests of this slab with Cl, CO and an adatom, a finer k-mesh than the energies' moved an energy of adsorption by up to 0.02 eV (2.5%), a wider cell (where the site was the same) by 0.009 eV (1.1%), and more held layers by 0.01 eV (1.2%), where the percentages are of those energies' mean size.", "method": "Plane-wave PAW DFT in our DFT code. rev-vdW-DF2 made the structures and vibrations, from starts that learned potentials proposed, and r²SCAN+rVV10, optB88-vdW and RPBE are single points on those structures. optB88-vdW is close kin to rev-vdW-DF2, so their agreement shows little, and RPBE has no dispersion, so it binds large fragments too weakly. A star marks what is adsorbed. Each fragment is alone in its cell on a clean face, where a film that grows is crowded and rough. Energies are electronic, with no zero-point energy unless they say so. The slab is Ni36Si72, with its lowest 54 atoms held, in a cell of 1.15 nm² by 30 Å, with a dipole correction. Its k-mesh is 2×2 shifted for structures and 3×3 shifted for energies, which are extrapolated from a Gaussian smearing of 0.2 eV. Each energy had a search for lower electronic states. rev-vdW-DF2's also tested for a magnet, and the other methods have spin only where it found one. Wavenumbers are with the slab held still, so by the reduced mass the stretch of a bond to one of its atoms is too low, by up to about half where that atom is much the lighter. Reactants and products are each at their lowest found, and apart, from runs that aren't among those timed here. For a metal complex that any cycle doses, a whole silane, H2, O2, O3 and N2O, that is only among the forms in which it lands from the gas. Free molecules and solids were relaxed in rev-vdW-DF2 too, in cells and meshes of their own, and each method has one cutoff for them and the slab. Atoms count as bonded within 1.22 times the sum of their covalent radii plus 0.1 Å, and hollows of different stacking aren't told apart.", "search": "The learned potential PET-MAD began 18 scans and 40 guesses with the bonds half made, and refined the lowest, which it also tried at 24 other places. Another learned potential climbed from 32 copies of the lowest tops. DFT tried 3 of the lowest paths, and a lower one may exist. Moves between sites and conformers are taken to be faster than the step. One calculator jumped between all these structures, which is the likely cause of any warning on its trajectory's energy.", "known_errors": ["Against 15 barriers of small molecules on Ru, Rh, Ir and NiAl, derived from measurements (three are those of functionals that match molecular beams, one of them RPBE), the mean absolute error was 0.41 eV (46% of the mean size) in rev-vdW-DF2, 0.50 (55%) in r²SCAN+rVV10, 0.35 (39%) in optB88-vdW and 0.16 (18%) in RPBE. On average rev-vdW-DF2 put the 7 from the gas 0.56 eV (77%) too low, the 5 splittings on the surface 0.29 eV (31%) too low and the 3 recombinations 0.28 eV (22%) too high. In rev-vdW-DF2, 29 differences between them of over 0.2 eV (0.87 on average) were 58% off, and 86% had the right sign. So rev-vdW-DF2 missed our pass mark (0.2 eV and 25%, with differences under 50% off and 85% right in sign). RPBE met it. Trends between faces are barely tested. No measured case had a halogen, a precursor or a large ligand, or was on Mo or a silicide.", "A random 162 steps were searched again on PET-MAD alone, about three times as hard and from another seed. In rev-vdW-DF2 its top was over 0.1 eV lower (about 14% of a typical barrier) in 24, and that much higher in 11. Only 10 of the lower ones were converged saddles that lead to the products, and those were at most 0.5 eV lower.", "As a test of the program alone, VASP made r²SCAN+rVV10 single points on the same structures for 1099 steps of smaller fragments without spin. Its barriers differed from our DFT code's by a mean 0.004 eV (0.6% of their mean size), and by at most 0.03."], "outcome": "The top is a saddle that was converged on DFT's forces, with a negative curvature along its mode. DFT relaxations from its two sides gave the structures before and after it. Those could stop at 0.05 eV/Å, so either may be a shelf and no true minimum.", "top_above_the_reactants_eV": {"rev-vdW-DF2": 1.18, "r²SCAN+rVV10": 1.29, "optB88-vdW": 1.17, "RPBE": 1.48, "range": "0.31 eV, 24% of their mean size (0.12 eV without RPBE)"}, "top_above_the_free_molecule_eV": {"rev-vdW-DF2": 0.91, "r²SCAN+rVV10": 0.99, "optB88-vdW": 0.82, "RPBE": 1.6, "range": "0.78 eV, 72% of their mean size (0.17 eV without RPBE)", "signs": "agree"}, "reaction_energy_eV": {"rev-vdW-DF2": -0.4, "r²SCAN+rVV10": -0.51, "optB88-vdW": -0.41, "RPBE": -0.25, "range": "0.26 eV, 66% of their mean size (0.11 eV without RPBE)", "signs": "agree"}, "rates": {"about": "By transition-state theory, at kT/h over the highest in free energy of the top and the two sides, with no tunnelling, diffusion or count of equivalent paths. Where two fragments meet, a constant is per site, and is to be multiplied by both coverages. The adsorbate's atoms vibrate harmonically on a rigid slab, with imaginary modes and those under 50 cm⁻¹ raised to that, which understates the entropy of what is loosely bound.", "°C": [200, 300, 400], "forward": {"rev-vdW-DF2_zero_point_change_to_the_top_eV": -0.04, "rev-vdW-DF2_prefactor_over_the_top_at_300_°C_per_s": "7.7e+11", "log10_rate_constant_per_s": {"rev-vdW-DF2": [-0.3, 1.9, 3.4], "r²SCAN+rVV10": [-1.4, 0.9, 2.6], "optB88-vdW": [-0.2, 2.0, 3.5], "RPBE": [-3.4, -0.7, 1.2], "range": [3.2, 2.7, 2.3], "range_without_RPBE": [1.2, 1.1, 0.9]}}, "backward": {"rev-vdW-DF2_zero_point_change_to_the_top_eV": -0.01, "rev-vdW-DF2_prefactor_over_the_top_at_300_°C_per_s": "3.1e+12", "log10_rate_constant_per_s": {"rev-vdW-DF2": [-4.2, -1.3, 0.8], "r²SCAN+rVV10": [-6.6, -3.2, -0.9], "optB88-vdW": [-4.2, -1.3, 0.8], "RPBE": [-5.8, -2.6, -0.4], "range": [2.4, 1.9, 1.7], "range_without_RPBE": [2.4, 1.9, 1.7]}}, "from_the_gas": {"about": "Of an ideal gas that is trapped at every collision, and then either leaves or takes this step, on 15 sites a nm².", "collisions_per_site_and_s_at_10_Pa": [8100.0, 7300.0, 6800.0], "log10_chance_per_collision": {"rev-vdW-DF2": [-13.4, -11.5, -10.2], "r²SCAN+rVV10": [-14.2, -12.2, -10.8], "optB88-vdW": [-12.3, -10.7, -9.5], "RPBE": [-20.7, -17.6, -15.3], "range": [8.4, 6.9, 5.8], "range_without_RPBE": [1.9, 1.5, 1.3]}}}, "in_rev-vdW-DF2": {"apart": {"SiF3CH3*": "no bond to the slab", "SiF2CH3*": "Si to 1 Si", "F*": "F to 1 Si"}, "along_the_path": {"before": {"eV_against_the_top_on_the_structures_mesh": -1.17, "parting_Si5–F7_Å": 1.59, "bonded": "no bond to the slab"}, "top": {"eV_against_the_top_on_the_structures_mesh": 0.0, "parting_Si5–F7_Å": 1.79, "bonded": "Si to 1 Si; F to 1 Si"}, "after": {"eV_against_the_top_on_the_structures_mesh": -1.56, "parting_Si5–F7_Å": 4.09, "bonded": "Si to 1 Si; F to 1 Si"}}, "at_the_top": {"bonds_to_the_slab_Å": {"Si5–Si(s)": [2.56], "F7–Si(s)": [2.29]}, "own_bonds_Å": {"C1–H2": 1.1, "C1–H3": 1.1, "C1–H4": 1.1, "C1–Si5": 1.86, "Si5–F6": 1.63, "Si5–F7": 1.79, "Si5–F8": 1.67}, "bader_charge_e": -0.41, "bader_charges_e": {"C1": -0.71, "H2": 0.03, "H3": 0.02, "H4": 0.03, "Si5": 2.8, "F6": -0.86, "F7": -0.86, "F8": -0.87}, "work_function_eV": {"clean": 4.74, "with_it": 5.16}, "largest_move_of_a_slab_atom_Å": 0.12, "wavenumbers_cm-1": "102i 25 47 64 73 85 144 175 243 284 335 388 428 656 692 766 808 817 1240 1402 1410 2954 3025 3047", "structure_Å": "C1 0.00 0.00 3.69; H2 -0.76 0.38 4.38; H3 0.51 0.86 3.23; H4 0.75 -0.58 4.25; Si5 -0.79 -1.06 2.38; F6 -1.22 -2.56 2.84; F7 0.75 -1.76 1.79; F8 -2.36 -0.51 2.38; Si(s) -0.85 0.02 0.06; Si(s) 1.04 -3.18 0.03"}}, "notes": ["SiF3CH3* is taken as it lands from the gas, with no full bond from its Si to the slab. A form with one may be much lower, and may be the one in which it lands on another face.", "In RPBE the reactant lies above the free molecule at this structure, so that method's rates here mean little."], "run_times": ["a search for a fragment's poses with the learned potential PET-MAD (116 atoms): 716 s on 16 vCPUs (AMD EPYC).", "a search for a step's saddles with the learned potential PET-MAD (116 atoms): 4,257 s on 16 vCPUs (AMD EPYC).", "rev-vdW-DF2 search for a saddle and its ends in our DFT code, with the learned potential PET-MAD choosing the steps, 2 runs (116 atoms): 836 to 1,263 s each on 16 vCPUs (AMD EPYC).", "rev-vdW-DF2 relaxation of a slab in our DFT code (108 atoms): 33 s on 16 vCPUs (AMD EPYC).", "rev-vdW-DF2 single point on a slab in our DFT code, with a search for lower electronic states, 3 runs (108 to 116 atoms): 26 to 783 s each on 16 vCPUs (AMD EPYC, Intel Xeon).", "r²SCAN+rVV10 single point on a slab in our DFT code, with a search for lower electronic states, 2 runs (108 to 116 atoms): 154 to 343 s each on 16 vCPUs (AMD EPYC, Intel Xeon).", "optB88-vdW single point on a slab in our DFT code, with a search for lower electronic states, 2 runs (108 to 116 atoms): 47 to 113 s each on 16 vCPUs (AMD EPYC, Intel Xeon).", "RPBE single point on a slab in our DFT code, with a search for lower electronic states, 2 runs (108 to 116 atoms): 34 to 55 s each on 16 vCPUs (AMD EPYC).", "searches for saddles and their ends with a learned potential, and not DFT (116 atoms): 28 s on one shared H100.", "rev-vdW-DF2 force constants of an adsorbate by finite differences in our DFT code, 2 runs (116 atoms): 609 to 1,319 s each on 16 vCPUs (Intel Xeon)."]}